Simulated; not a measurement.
{"formula": "Y2Ni3RuP4", "space_group": "P-4m2", "property": "Mössbauer parameters", "of": {"nucleus": "99Ru"}, "method": {"name": "r²SCAN", "program": "dft", "known_error": "In our tests its isomer shifts missed 11 measured ones by 0.06 mm/s on average, of a range of 1.9."}, "notes": ["The parameters are for atoms at rest. Velocities are for the γ ray of 89.4 keV. The coupling is eQVzz, for the excited level's tabulated quadrupole moment Q of +231 mb (Stone, IAEA, INDC(NDS)-0833, 2021).", "The hyperfine field rests on the calculated magnetic order, leaves out its orbital and dipolar parts, which can be as large, and isn't given as a value. In our tests on two oxides, with parallel spins, it was 0.9 and 2.9 times the measured one.", "The isomer shift is against Ru metal, from the density at the nucleus by a straight line that is fitted to the measured shifts of 11 sites. Four of those are complex ions, which we calculated in salts of our own choice. We haven't compared this nucleus's calculated couplings with measured ones.", "The gradients are those of the magnetic state, whose order, uneven filling of the orbitals or slight distortion can give a site a gradient or an asymmetry that the structure's symmetry forbids.", "The gradient at Ru depends on how its open d shell is filled, which spin–orbit coupling, left out here, can change. In our tests on four salts of Fe with nearly degenerate d orbitals, the splittings were mostly 1.6 to 3 times too large."], "caution": "The crystal's structure or ground state is in some doubt; see the notes after the results.", "values": {"sites": {"Ru": {"isomer_shift_mm_per_s": -0.4, "quadrupole_coupling_mm_per_s": -0.59, "Vzz_1e21_V_per_m2": -7.57, "asymmetry": 0, "Vzz_axis": "along c", "contact_hyperfine_field_T": null}}}, "structure": {"cell": {"a": 3.971, "c": 9.217}, "sites": [["Y", "2g", 0, 0.5, 0.2603], ["Ni", "1a", 0, 0, 0], ["Ni", "2g", 0, 0.5, 0.6154], ["Ru", "1b", 0.5, 0.5, 0], ["P", "1c", 0.5, 0.5, 0.5], ["P", "1d", 0, 0, 0.5], ["P", "2g", 0, 0.5, 0.8613]], "relaxed_in": "r²SCAN", "starting_structure": "a calculated one from the Alexandria database"}, "ground_state": {"method": "r²SCAN", "program": "dft", "energy_above_hull_meV_per_atom": 64, "magnetic_order": "ferromagnetic", "kind_of_order_is_decided_in_this_method": false}, "notes_on_the_results": {"notes": ["At Ru the calculation gives a contact hyperfine field of −1.0 T, counted as positive along the crystal's net spin moment.", "By Löwdin's projections, Ru's d orbitals hold 7.53 electrons, and dxy + dx²−y² − (dxz + dyz)/2 − dz² is −0.13, with z along the axis of Vzz. These counts move charge from anions to cations, so they compare only between sites with like neighbours, and to about 0.03 electron. A positive imbalance makes Vzz more positive, but uneven p orbitals, which aren't counted, often outweigh it.", "The remaining notes are on the crystal's structure and ground state.", "The magnetic order is undecided, since the lowest states are too close to rank with confidence. DFT often gives a metal weak moments that the real one lacks, so this one's may not be real."]}, "run_times": {"this_property": ["r²SCAN single point with electric field gradients, 2 runs (10 atoms, spin-polarised): 48 s (1,280 k-points) and 79 s (2,700 k-points) on 16 vCPUs (AMD EPYC).", "r²SCAN single point (10 atoms, 648 k-points, spin-polarised): 46 s on 16 vCPUs (AMD EPYC).", "Together these used 46 vCPU-minutes."]}}